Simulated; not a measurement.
{"formula": "VCr2PtN", "space_group": "P4/mmm", "property": "magnetocrystalline anisotropy and orbital moments", "method": {"name": "r²SCAN with spin–orbit coupling, in the projected form, by second variation, summed by tetrahedra, without the spins' canting", "program": "dft", "known_error": "On 20 ferromagnetic metals in our tests, given their measured structures and orders, it had the measured easy direction for 16 and the anisotropy constant within a factor of two for 10, but another order can reverse its sign. r²SCAN has no unique form for spins that can tilt. On 60 random magnets with small cells, in the DFT code but with smearing, older PAW data and coarser k-meshes, the spin–orbit part in its multicollinear form, which we trust less, differed from the projected form's by a median of 21%, and had the other sign for 6."}, "notes": ["In the calculated order, spins are opposed in all of the Cr–Cr pairs at 2.77 Å and in none at 3.92 Å. The real crystal's pattern can be another.", "With so heavy an element, second variation can be a third off a self-consistent result.", "The anisotropy is for 0 K, and includes the dipolar energy. We haven't tested the orbital moments against measurements.", "The remaining notes are on the crystal's structure and ground state.", "r²SCAN can give a metal moments that are too large, or that the real one lacks, and can choose the wrong order.", "r²SCAN puts the magnetic metals Cr, Fe and Co too low in energy beside many of their compounds, so this crystal's energy above the hull may be too high."], "structure": {"cell": {"a": 3.918, "c": 3.924}, "sites": [["V", "1a", 0, 0, 0], ["Cr", "2e", 0, 0.5, 0.5], ["Pt", "1c", 0.5, 0.5, 0], ["N", "1b", 0, 0, 0.5]], "relaxed_in": "r²SCAN", "starting_structure": "a calculated one from the Open Quantum Materials Database"}, "values": {"anisotropy_constant_MJ_per_m3": -4.93, "anisotropy_energy_meV_per_magnetic_atom": -0.93, "easy_plane_at_right_angles_to": "c", "direction_is_clear_of_the_k_point_error": true, "orbital_moments_μB": {"spins along c": {"Cr": -0.001}, "spins along a": {"Cr": 0.011}}}, "ground_state": {"method": "r²SCAN", "program": "dft", "energy_above_hull_meV_per_atom": 81, "magnetic_order": "antiferromagnetic"}, "notes_on_the_results": {"notes": ["Spin–orbit coupling is added to the collinear state by second variation. In r²SCAN the spin moments within atomic spheres are Cr ±2.18 μB.", "The spins lie in the plane at right angles to c. Along c they cost 0.93 meV per magnetic atom more, so K = −4.93 MJ/m³, to within about 0.37 from the k-points and how they are summed.", "In meV per magnetic atom, the energy along a less that along c is made of −0.98 from spin–orbit coupling in second variation with smearing, +0.02 from removing the smearing and +0.04 from the dipolar fields between the atoms (without a sample's shape). Half the change in each element's spin–orbit energy is V −0.05, Cr +0.07, Pt −0.91, N +0.00. That splits what two elements cause together equally between them, and would add up to the first part if second order were exact.", "Orbital moments are means over a site's atoms, projected on orthogonalised (Löwdin) atomic orbitals, in second variation, and positive where parallel to the atom's spin.", "The dipolar part is summed over the spin density of the run without spin–orbit coupling. It leaves out each atom's field on itself, taking an atom to be all the points that lie nearest to it. With touching spheres as the atoms, it would be +0.05 meV per magnetic atom, in place of +0.04.", "In its projected form, r²SCAN sees the spin density only along the direction that is being tested, so a tilt of the spins away from that direction has no exchange field. Symmetry lets the spins cant when they lie along some of these directions. The projected form leaves out the energy of that canting, which can exceed the whole anisotropy, and reverse its sign.", "The finest k-mesh has 5,488 points. The directions' energies are summed on it by tetrahedra, which have no smearing but converge more slowly with the k-mesh. The density, the spin and orbital moments and the elements' shares have a Gaussian smearing of 0.1 eV. The PAW data and the cutoff, of 627 eV, are the defaults of the DFT code."]}, "run_times": {"this_property": ["r²SCAN single point (5 atoms, 686 k-points, spin-polarised): 28 s on 4 vCPUs (Intel Xeon).", "NumPy and SciPy, dipolar sum over the spin density: 3 s on 4 vCPUs (Intel Xeon).", "r²SCAN single point with force-theorem magnetic anisotropy, continued from the converged state (5 atoms, 686 k-points, 5,488-point k-mesh for the non-self-consistent bands, spin-polarised): 4.2 min on 4 vCPUs (Intel Xeon).", "Together these used 19 vCPU-minutes."]}}